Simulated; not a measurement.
{"formula": "Rb2BaCeS4", "space_group": "Imma", "property": "spin–orbit splittings at the band edges", "method": {"name": "r²SCAN with spin–orbit coupling", "program": "dft", "known_error": "In our tests on 11 semiconductors with no atom heavier than tellurium, r²SCAN's split-off energies were typically 5% under the measured ones (in Carrier and Wei, arXiv:cond-mat/0403409), while its gaps are usually too narrow, and its spin splittings have had only one test against measurement (Sakano et al., arXiv:1205.3005)."}, "notes": ["The bands, and so the gap, were made self-consistent with spin–orbit coupling, with no atom moved.", "The crystal has an inversion, which with time reversal keeps every level twofold, so no band's spins are split.", "Coordinates of k are in the reciprocal axes of the conventional cell.", "The remaining notes are on the crystal's structure and ground state.", "r²SCAN leaves the 4f electron of trivalent Ce at the Fermi level, which can make an insulator a metal. A partly filled 4f shell has several states in r²SCAN, and a calculation can end in one that is up to 0.1 eV per atom above the lowest."], "caution": "The crystal's structure or ground state is in some doubt; see the notes after the results.", "structure": {"cell": {"a": 8.61, "b": 9.129, "c": 12.58}, "sites": [["Rb", "4a", 0, 0, 0], ["Rb", "4c", 0.25, 0.25, 0.25], ["Ba", "4b", 0, 0, 0.5], ["Ce", "4d", 0.25, 0.25, 0.75], ["S", "8h", 0, 0.0487, 0.746], ["S", "8i", 0.2394, 0.25, 0.5355]], "relaxed_in": "r²SCAN+rVV10", "starting_structure": "a calculated one from the Alexandria database"}, "values": {"r²SCAN_gap_without_the_coupling_eV": 1.07, "r²SCAN_gap_with_the_coupling_eV": 0.93, "valence_top_at": "zone-boundary point k = (0, 0, 1)", "conduction_bottom_at": "zone-boundary point k = (0, 0.5, 0.5)", "valence_spin_splitting_meV": 0, "valence_spin_splitting_coefficient_α_eV_Å": 0, "conduction_spin_splitting_meV": 0, "conduction_spin_splitting_coefficient_α_eV_Å": 0}, "ground_state": {"method": "r²SCAN+rVV10", "program": "dft", "energy_above_hull_meV_per_atom": 25, "magnetic_order": "none"}, "notes_on_the_results": {"notes": ["Without the coupling, neither edge is a threefold level that lies clear of the other bands, so no split-off energy is given.", "The remaining notes are on the crystal's structure and ground state.", "At its size, the gap in r²SCAN+rVV10 is typically 20 to 40% too narrow, by our tests, and can be under half the real one.", "Its Ce comes out tetravalent, with no moment, which is doubtful in a compound without N, O, F or Cl: in our tests Ce was trivalent in all 30 such compounds that had a gap and a measured structure, though most of their formulas ask for that. So the real crystal, if it exists, may have moments on Ce, and then a narrower gap or none, whatever the method's usual error."]}, "run_times": {"this_property": ["r²SCAN single point, 2 runs (16 atoms): 8 s (3×3×3 k-mesh) and 16 s (72 k-points) on 4 vCPUs (AMD EPYC).", "r²SCAN single point with band energies, 2 runs (16 atoms, 3×3×3 k-mesh): 9 s (bands at 56 k-points) and 11 s (bands at 29 k-points) on 16 vCPUs.", "r²SCAN+SOC single point with band energies (16 atoms, 3×3×3 k-mesh, with a search for the band edges over many further k-points): 10 s on 16 vCPUs (AMD EPYC).", "Together these used 9.6 vCPU-minutes."]}}